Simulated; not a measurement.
{"title": "The residual resistivity of Rh (fcc) with Br on sites of Rh, 2.9 for each 100 of all its sites", "composition, at.%": {"Rh": 97.1, "Br": 2.9}, "the perfect crystal": "Rh (fcc), Fm-3m (225)", "series": ["The residual resistivity of Rh (fcc) with Br on sites of Rh", "The residual resistivity of Rh (fcc) with defects, about 3 for each 100 of all the crystal's sites", "The residual resistivity of metals with Br on sites of the host, about 3 for each 100 of all the crystal's sites"], "method": "The Kubo–Greenwood formula, summed by our own script on the levels and velocities of plane-wave PAW DFT in VASP 6.6.1, in r²SCAN, PBEsol and LDA, all on structures that PBEsol relaxed at 400 eV on 2×2×2 k-points. Each method has one self-consistent run on each cell, on 8 other inequivalent k-points, at 400 eV, with a Gaussian smearing of 0.1 eV and the PBE PAW datasets Br and Rh. The runs have no spin, and no moments were tried. A periodic cell conducts perfectly by itself, so each one's conductivity, as a mean over directions, was summed with an added scattering rate η of 0.1 to 0.5 eV (a Lorentzian's half width), and fitted to 1/(ρ + aη) + cη. The result is the cells' mean ρ, and the extrapolation is our own. The atoms are at rest, so it leaves out phonons, as well as grain boundaries, surfaces, spin–orbit coupling and localisation beyond the cell.", "structures found by": "Three supercells of different shapes each had 208 Rh sites. In each, 6 random Rh atoms were replaced by Br. Each cell was shaken and relaxed on the learned potential PET-MAD, and PBEsol then relaxed its atoms and its cell. The disorder is frozen in, and wasn't annealed. We didn't calculate whether the crystal would hold so much, or would hold it in this form, so a real film may instead have other defects, clusters or a second phase.", "our tests": "We compared about 680 of our results with about 3 defects for each 100 sites, in PBEsol, with the dilute limit by another method and program, which they needn't match exactly. In hosts with ample carriers, about 530 defects with no spin gave a median of 0.99 times that limit, with four fifths between 0.78 and 1.22 times, and all between 0.3 and 2.5. Another 70 weak scatterers, whose limit is under 5 µΩ·cm, gave 0.8 to 2.3 times, and 34 that were run with spin 0.2 to 1.9. In semimetals and other hosts with few carriers, 46 gave 0.1 to 3.3 times. That leaves out the cases that we call unresolved and ten whose guests lay in another place, and no larger amount was compared. The functionals share these errors, so their spread is no bound on them.", "lab check": "This method narrowly passed its lab check on crystals. r²SCAN (or PBEsol, for three with moments) was off by a factor of 1.32 on average, where our limit for passing is 1.35, against the measured residual resistivities of 21 crystals with 2 to 26% of vacancies or solutes. It gave 0.6 to 1.3 times the measured value, but 3.5 times for one nitride whose perfect crystal is unstable. It put in the right order all ten pairs that differ only in amount, and whose measured values differ by over 20%. None had interstitials or exchanged atoms, and none was of NiAl, TiN, Ru, Mo, Rh or Ir.", "results": {"r²SCAN": {"the residual resistivity, in µΩ·cm": 11.9, "the same from each cell alone, µΩ·cm": [11.0, 11.7, 12.9], "the same from η of 0.2 to 0.6 eV, µΩ·cm": 12.5, "the same for the perfect crystal, which should give zero, µΩ·cm": 0.3, "states at the Fermi level, per eV and atom": 1.2, "the perfect crystal's states there": 1.1}, "PBEsol": {"the residual resistivity, in µΩ·cm": 12.0, "the same from each cell alone, µΩ·cm": [11.2, 11.9, 13.0], "the same from η of 0.2 to 0.6 eV, µΩ·cm": 12.7, "the same for the perfect crystal, which should give zero, µΩ·cm": 0.3, "states at the Fermi level, per eV and atom": 1.2, "the perfect crystal's states there": 1.2}, "LDA": {"the residual resistivity, in µΩ·cm": 12.0, "the same from each cell alone, µΩ·cm": [11.1, 11.9, 13.0], "the same from η of 0.2 to 0.6 eV, µΩ·cm": 12.7, "the same for the perfect crystal, which should give zero, µΩ·cm": 0.3, "states at the Fermi level, per eV and atom": 1.2, "the perfect crystal's states there": 1.2}}, "the methods' range, as % of their mean": 1, "the resistivity over the number of defects for each 100 of all the sites, µΩ·cm": {"r²SCAN": 4.1, "PBEsol": 4.2, "LDA": 4.2}, "each element's rough share of the states at the Fermi level within the atoms' spheres, in r²SCAN, %": {"Rh": 99, "Br": 1}, "the relaxed cells, in PBEsol": {"density, g/cm³": 12.5, "the perfect crystal's density, g/cm³": 12.7, "swelling over the perfect crystal with as many sites, % by volume (unsure by 0.5 points or more)": 1.1, "the largest principal strain of any cell against the perfect crystal, at equal volumes, % (unsure by up to 2 points)": 0.1, "rms move of the atoms from their sites, Å": 0.05, "shortest and typical distance from an atom of the first element to the nearest of the second, Å": {"Br–Br": [3.05, 4.06], "Br–Rh": [2.47, 2.55], "Rh–Rh": [2.59, 2.64]}}, "the first cell": {"vectors, Å": [[3.791, -9.473, 9.473], [3.789, -7.582, -11.37], [13.259, 5.681, 0.002]], "atoms, Å": [["Br", 15.14, -0.16, -3.7], ["Br", 11.52, -7.55, 7.44], ["Br", 3.63, -2.14, -1.97], ["Br", 11.43, 2.0, 2.1], ["Br", 3.97, 0.21, -0.06], ["Br", 3.68, -2.12, 1.9], ["Rh", 17.07, -3.75, -9.47], ["Rh", 17.09, -5.71, -7.53], ["Rh", 17.05, -7.59, -5.67], ["Rh", 15.15, -11.37, -3.78], ["Rh", 17.05, -9.47, -3.78], ["Rh", 18.95, -7.58, -3.78], ["Rh", 15.16, -13.2, -1.86], ["Rh", 17.06, -11.34, -1.89], ["Rh", 18.94, -9.46, -1.89], ["Rh", 11.4, -5.67, -9.48], ["Rh", 13.23, -3.75, -9.48], ["Rh", 15.15, -1.89, -9.47], ["Rh", 9.51, -9.47, -7.54], ["Rh", 11.38, -7.58, -7.56], ["Rh", 13.22, -5.69, -7.54], ["Rh", 15.15, -3.75, -7.53], ["Rh", 9.48, -11.37, -5.68], ["Rh", 11.38, -9.48, -5.67], ["Rh", 13.25, -7.59, -5.67], ["Rh", 15.15, -5.7, -5.68], ["Rh", 17.06, -3.8, -5.66], ["Rh", 9.47, -13.25, -3.79], ["Rh", 11.36, -11.36, -3.79], ["Rh", 13.26, -9.47, -3.79], ["Rh", 15.15, -7.58, -3.78], ["Rh", 17.05, -5.69, -3.78], ["Rh", 9.44, -15.12, -1.9], ["Rh", 11.36, -13.25, -1.89], ["Rh", 13.26, -11.36, -1.89], ["Rh", 15.16, -9.47, -1.9], ["Rh", 17.05, -7.58, -1.89], ["Rh", 15.15, -11.34, 0.01], ["Rh", 17.06, -9.46, 0.0], ["Rh", 18.95, -7.57, 0.0], ["Rh", 5.63, -7.54, -9.45], ["Rh", 7.56, -5.64, -9.41], ["Rh", 9.48, -3.77, -9.46], ["Rh", 5.66, -9.46, -7.53], ["Rh", 7.59, -7.55, -7.55], ["Rh", 9.49, -5.68, -7.57], ["Rh", 11.37, -3.78, -7.57], ["Rh", 13.25, -1.88, -7.57], ["Rh", 15.15, 0.01, -7.56], ["Rh", 5.69, -11.38, -5.66], ["Rh", 7.59, -9.47, -5.69], ["Rh", 9.47, -7.58, -5.68], ["Rh", 11.36, -5.69, -5.67], ["Rh", 13.25, -3.8, -5.68], ["Rh", 15.15, -1.91, -5.7], ["Rh", 7.58, -11.37, -3.79], ["Rh", 9.48, -9.48, -3.79], ["Rh", 11.37, -7.58, -3.78], ["Rh", 13.26, -5.69, -3.79], ["Rh", 15.16, -3.79, -3.79], ["Rh", 7.58, -13.25, -1.89], ["Rh", 9.47, -11.36, -1.89], ["Rh", 11.37, -9.47, -1.89], ["Rh", 13.26, -7.58, -1.9], ["Rh", 15.15, -5.69, -1.9], ["Rh", 17.06, -3.81, -1.89], ["Rh", 7.57, -15.13, 0.0], ["Rh", 9.47, -13.24, 0.0], ["Rh", 11.37, -11.36, 0.0], ["Rh", 13.26, -9.47, 0.0], ["Rh", 15.15, -7.57, -0.01], ["Rh", 17.05, -5.69, -0.01], ["Rh", 13.27, -11.36, 1.9], ["Rh", 15.15, -9.47, 1.88], ["Rh", 17.05, -7.57, 1.88], ["Rh", 3.78, -7.56, -7.56], ["Rh", 5.69, -5.67, -7.58], ["Rh", 7.59, -3.78, -7.57], ["Rh", 5.69, -7.58, -5.68], ["Rh", 7.58, -5.68, -5.68], ["Rh", 9.48, -3.79, -5.69], ["Rh", 11.36, -1.9, -5.69], ["Rh", 13.22, 0.01, -5.72], ["Rh", 5.7, -9.49, -3.79], ["Rh", 7.58, -7.58, -3.79], ["Rh", 9.48, -5.69, -3.79], ["Rh", 11.35, -3.8, -3.79], ["Rh", 13.21, -1.94, -3.79], ["Rh", 5.69, -11.37, -1.89], ["Rh", 7.58, -9.48, -1.89], ["Rh", 9.47, -7.58, -1.9], ["Rh", 11.36, -5.69, -1.89], ["Rh", 13.25, -3.81, -1.89], ["Rh", 15.15, -1.95, -1.86], ["Rh", 7.58, -11.36, 0.0], ["Rh", 9.48, -9.47, 0.0], ["Rh", 11.37, -7.58, 0.0], ["Rh", 13.26, -5.69, 0.0], ["Rh", 15.15, -3.81, 0.0], ["Rh", 7.58, -13.25, 1.89], ["Rh", 9.47, -11.36, 1.89], ["Rh", 11.37, -9.47, 1.89], ["Rh", 13.26, -7.57, 1.89], ["Rh", 15.15, -5.68, 1.89], ["Rh", 17.04, -3.79, 1.89], ["Rh", 13.27, -9.47, 3.77], ["Rh", 15.15, -7.57, 3.77], ["Rh", 17.03, -5.68, 3.77], ["Rh", 3.82, -5.67, -5.72], ["Rh", 5.69, -3.79, -5.7], ["Rh", 7.6, -1.91, -5.72], ["Rh", 3.84, -7.62, -3.79], ["Rh", 5.69, -5.69, -3.8], ["Rh", 7.58, -3.81, -3.81], ["Rh", 9.47, -1.91, -3.8], ["Rh", 11.37, -0.01, -3.8], ["Rh", 13.2, 1.92, -3.81], ["Rh", 5.7, -7.6, -1.89], ["Rh", 7.59, -5.71, -1.9], ["Rh", 9.46, -3.81, -1.9], ["Rh", 11.35, -1.94, -1.9], ["Rh", 13.19, -0.02, -1.86], ["Rh", 5.69, -9.48, 0.0], ["Rh", 7.59, -7.59, 0.0], ["Rh", 9.47, -5.69, 0.0], ["Rh", 11.35, -3.81, 0.0], ["Rh", 13.24, -1.93, 0.0], ["Rh", 15.14, -0.04, -0.01], ["Rh", 5.68, -11.35, 1.88], ["Rh", 7.58, -9.47, 1.89], ["Rh", 9.48, -7.58, 1.89], ["Rh", 11.37, -5.68, 1.89], ["Rh", 13.25, -3.79, 1.89], ["Rh", 15.16, -1.92, 1.89], ["Rh", 7.59, -11.36, 3.78], ["Rh", 9.48, -9.47, 3.77], ["Rh", 11.37, -7.57, 3.79], ["Rh", 13.26, -5.67, 3.77], ["Rh", 15.15, -3.79, 3.79], ["Rh", 13.31, -7.58, 5.63], ["Rh", 15.15, -5.66, 5.68], ["Rh", 17.04, -3.78, 5.67], ["Rh", 5.68, -13.23, 3.74], ["Rh", 3.82, -3.81, -3.85], ["Rh", 5.73, -1.88, -3.84], ["Rh", 7.58, -0.04, -3.85], ["Rh", 3.84, -5.7, -1.87], ["Rh", 5.74, -3.83, -1.9], ["Rh", 7.58, -1.89, -1.92], ["Rh", 9.5, -0.05, -1.89], ["Rh", 11.34, 1.9, -1.87], ["Rh", 13.24, 3.8, -1.91], ["Rh", 3.8, -7.6, 0.0], ["Rh", 5.71, -5.72, 0.01], ["Rh", 7.6, -3.82, 0.0], ["Rh", 9.47, -1.92, 0.0], ["Rh", 11.35, -0.05, -0.01], ["Rh", 13.23, 1.86, -0.01], ["Rh", 5.69, -7.59, 1.9], ["Rh", 7.59, -5.71, 1.9], ["Rh", 9.47, -3.8, 1.9], ["Rh", 11.35, -1.9, 1.9], ["Rh", 13.27, -0.07, 1.89], ["Rh", 5.68, -9.47, 3.77], ["Rh", 7.58, -7.57, 3.77], ["Rh", 9.47, -5.68, 3.78], ["Rh", 11.37, -3.78, 3.78], ["Rh", 13.26, -1.9, 3.79], ["Rh", 15.15, -0.03, 3.8], ["Rh", 5.64, -11.37, 5.63], ["Rh", 7.58, -9.44, 5.64], ["Rh", 9.45, -7.57, 5.64], ["Rh", 11.36, -5.64, 5.65], ["Rh", 13.27, -3.78, 5.68], ["Rh", 15.15, -1.9, 5.69], ["Rh", 13.29, -5.64, 7.59], ["Rh", 15.16, -3.76, 7.57], ["Rh", 1.83, -3.83, -1.89], ["Rh", 5.72, -0.02, -1.93], ["Rh", 3.81, -3.87, 0.01], ["Rh", 5.81, -1.93, 0.01], ["Rh", 7.58, -0.03, 0.04], ["Rh", 9.49, 1.89, 0.03], ["Rh", 11.36, 3.84, -0.03], ["Rh", 3.79, -5.7, 1.9], ["Rh", 5.74, -3.83, 1.9], ["Rh", 7.58, -1.92, 1.93], ["Rh", 9.45, -0.04, 1.89], ["Rh", 3.79, -7.58, 3.78], ["Rh", 5.69, -5.69, 3.79], ["Rh", 7.58, -3.8, 3.8], ["Rh", 9.47, -1.9, 3.8], ["Rh", 11.36, -0.05, 3.83], ["Rh", 5.68, -7.57, 5.67], ["Rh", 7.58, -5.67, 5.68], ["Rh", 9.47, -3.78, 5.68], ["Rh", 11.37, -1.91, 5.7], ["Rh", 5.61, -9.44, 7.54], ["Rh", 7.58, -7.53, 7.53], ["Rh", 9.45, -5.63, 7.58], ["Rh", 1.78, -1.88, 0.0], ["Rh", 5.72, 1.96, 0.03], ["Rh", 1.82, -3.85, 1.89], ["Rh", 5.75, 0.02, 1.94], ["Rh", 3.79, -3.84, 3.84], ["Rh", 3.79, -5.68, 5.69], ["Rh", 3.78, -7.55, 7.57], ["Rh", 7.58, -17.02, -1.9]]}, "run_times": ["relaxations with the learned potential PET-MAD, and not DFT, 4 runs (208 atoms): 32 to 40 s each on 4 vCPUs (AMD EPYC, Intel Xeon).", "PBEsol relaxation, in VASP, 5 runs (208 atoms): 1,520 to 15,716 s each on 32 vCPUs (AMD EPYC, Intel Xeon).", "r²SCAN single point with optical matrix elements, in VASP, 6 runs (208 atoms): 2,583 to 6,814 s each on 32 vCPUs (AMD EPYC, Intel Xeon).", "PBEsol single point with optical matrix elements, in VASP, 6 runs (208 atoms): 1,540 to 5,288 s each on 32 vCPUs (AMD EPYC, Intel Xeon).", "LDA single point with optical matrix elements, in VASP, 6 runs (208 atoms): 1,987 to 4,445 s each on 32 vCPUs (AMD EPYC, Intel Xeon)."]}